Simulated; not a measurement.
{"series": "Responses to fields and strains: GaN with 4 La on cation sites, in a cell of 48 formula units, as a film", "what_changes": "the strain", "about": "These values are gathered from the members' own records, and the series may have further members that aren't given here. A pair of members is compared in the methods that have both. The methods disagree on it if two put it in opposite orders, each by more than any stated margin, and it's otherwise too close to tell if one is within that margin. Signs are counted likewise. A percentage is null where the mean size is within the margin. Agreement between methods doesn't show that they're right.", "quantities": [{"quantity": "the wurtzite phase's static permittivity along c", "methods_and_checks": ["DFT, for one domain at 0 K, from structures that the learned potential PET-MAD proposed. Each functional has its own relaxations. Against measurements, the static permittivity of stress-free cells in r²SCAN+rVV10 had errors of +0 to +1% (2 values) in GaN."], "members": [{"member": "-3%", "r²SCAN+rVV10": 12.11, "r²SCAN": 12.22, "PBEsol": 12.84, "LDA": 12.38}, {"member": "-2%", "r²SCAN+rVV10": 12.19, "r²SCAN": 12.3, "PBEsol": 12.94, "LDA": 12.46}, {"member": "-1%", "r²SCAN+rVV10": 12.3, "r²SCAN": 12.42, "PBEsol": 13.07, "LDA": 12.58}, {"member": "0%", "r²SCAN+rVV10": 12.43, "r²SCAN": 12.54, "PBEsol": 13.23, "LDA": 12.72}, {"member": "1%", "r²SCAN+rVV10": 12.56, "r²SCAN": 12.67, "PBEsol": 13.4, "LDA": 12.88}, {"member": "2%", "r²SCAN+rVV10": 12.69, "r²SCAN": 12.79, "PBEsol": 13.58, "LDA": 13.03}, {"member": "3%", "r²SCAN+rVV10": 12.81, "r²SCAN": 12.89, "PBEsol": 13.74, "LDA": 13.19}], "agreement": {"margin": 0.05, "all methods": {"on_each_member's_sign": {"agree": 7, "disagree": 0}, "on_each_pair's_order": {"agree": 21, "disagree": 0}}, "r²SCAN against r²SCAN+rVV10": {"on_each_member's_sign": {"agree": 7, "disagree": 0}, "on_each_pair's_order": {"agree": 21, "disagree": 0}, "mean_difference": 0.106, "mean_absolute_difference_as_percent_of_the_mean_size": 0.8, "mean_absolute_difference_in_changes_between_members_as_percent_of_their_mean_size": 4.2}, "PBEsol against r²SCAN+rVV10": {"on_each_member's_sign": {"agree": 7, "disagree": 0}, "on_each_pair's_order": {"agree": 21, "disagree": 0}, "mean_difference": 0.816, "mean_absolute_difference_as_percent_of_the_mean_size": 6.6, "mean_absolute_difference_in_changes_between_members_as_percent_of_their_mean_size": 28.3}, "LDA against r²SCAN+rVV10": {"on_each_member's_sign": {"agree": 7, "disagree": 0}, "on_each_pair's_order": {"agree": 21, "disagree": 0}, "mean_difference": 0.307, "mean_absolute_difference_as_percent_of_the_mean_size": 2.5, "mean_absolute_difference_in_changes_between_members_as_percent_of_their_mean_size": 15.2}}}, {"quantity": "the wurtzite phase's e33, in C/m²", "methods_and_checks": ["DFT, for one domain at 0 K, from structures that the learned potential PET-MAD proposed. Each functional has its own relaxations. This quantity wasn't checked against measurements in GaN."], "members": [{"member": "-3%", "r²SCAN+rVV10": 0.53, "r²SCAN": 0.46, "PBEsol": 0.52, "LDA": 0.6}, {"member": "-2%", "r²SCAN+rVV10": 0.66, "r²SCAN": 0.6, "PBEsol": 0.66, "LDA": 0.73}, {"member": "-1%", "r²SCAN+rVV10": 0.79, "r²SCAN": 0.73, "PBEsol": 0.79, "LDA": 0.86}, {"member": "0%", "r²SCAN+rVV10": 0.92, "r²SCAN": 0.86, "PBEsol": 0.93, "LDA": 0.99}, {"member": "1%", "r²SCAN+rVV10": 1.04, "r²SCAN": 0.98, "PBEsol": 1.05, "LDA": 1.11}, {"member": "2%", "r²SCAN+rVV10": 1.16, "r²SCAN": 1.1, "PBEsol": 1.18, "LDA": 1.24}, {"member": "3%", "r²SCAN+rVV10": 1.29, "r²SCAN": 1.22, "PBEsol": 1.3, "LDA": 1.36}], "agreement": {"margin": 0.015, "all methods": {"on_each_member's_sign": {"agree": 7, "disagree": 0}, "on_each_pair's_order": {"agree": 21, "disagree": 0}}, "r²SCAN against r²SCAN+rVV10": {"on_each_member's_sign": {"agree": 7, "disagree": 0}, "on_each_pair's_order": {"agree": 21, "disagree": 0}, "mean_difference": -0.0629, "mean_absolute_difference_as_percent_of_the_mean_size": 6.9, "mean_absolute_difference_in_changes_between_members_as_percent_of_their_mean_size": 1.4}, "PBEsol against r²SCAN+rVV10": {"on_each_member's_sign": {"agree": 7, "disagree": 0}, "on_each_pair's_order": {"agree": 21, "disagree": 0}, "mean_difference": 0.00571, "mean_absolute_difference_as_percent_of_the_mean_size": 0.9, "mean_absolute_difference_in_changes_between_members_as_percent_of_their_mean_size": 3.4}, "LDA against r²SCAN+rVV10": {"on_each_member's_sign": {"agree": 7, "disagree": 0}, "on_each_pair's_order": {"agree": 21, "disagree": 0}, "mean_difference": 0.0714, "mean_absolute_difference_as_percent_of_the_mean_size": 7.8, "mean_absolute_difference_in_changes_between_members_as_percent_of_their_mean_size": 0.8}}}, {"quantity": "the wurtzite phase's d33 with its plane clamped, in pm/V", "methods_and_checks": ["DFT, for one domain at 0 K, from structures that the learned potential PET-MAD proposed. Each functional has its own relaxations. This quantity wasn't checked against measurements in GaN."], "members": [{"member": "-3%", "r²SCAN+rVV10": 1.38, "r²SCAN": 1.22, "PBEsol": 1.44, "LDA": 1.55}, {"member": "-2%", "r²SCAN+rVV10": 1.81, "r²SCAN": 1.66, "PBEsol": 1.92, "LDA": 1.99}, {"member": "-1%", "r²SCAN+rVV10": 2.26, "r²SCAN": 2.11, "PBEsol": 2.41, "LDA": 2.45}, {"member": "0%", "r²SCAN+rVV10": 2.73, "r²SCAN": 2.57, "PBEsol": 2.93, "LDA": 2.92}, {"member": "1%", "r²SCAN+rVV10": 3.22, "r²SCAN": 3.07, "PBEsol": 3.47, "LDA": 3.42}, {"member": "2%", "r²SCAN+rVV10": 3.75, "r²SCAN": 3.59, "PBEsol": 4.05, "LDA": 3.96}, {"member": "3%", "r²SCAN+rVV10": 4.33, "r²SCAN": 4.16, "PBEsol": 4.68, "LDA": 4.54}], "agreement": {"margin": 0.05, "all methods": {"on_each_member's_sign": {"agree": 7, "disagree": 0}, "on_each_pair's_order": {"agree": 21, "disagree": 0}}, "r²SCAN against r²SCAN+rVV10": {"on_each_member's_sign": {"agree": 7, "disagree": 0}, "on_each_pair's_order": {"agree": 21, "disagree": 0}, "mean_difference": -0.157, "mean_absolute_difference_as_percent_of_the_mean_size": 5.6, "mean_absolute_difference_in_changes_between_members_as_percent_of_their_mean_size": 0.7}, "PBEsol against r²SCAN+rVV10": {"on_each_member's_sign": {"agree": 7, "disagree": 0}, "on_each_pair's_order": {"agree": 21, "disagree": 0}, "mean_difference": 0.203, "mean_absolute_difference_as_percent_of_the_mean_size": 7.3, "mean_absolute_difference_in_changes_between_members_as_percent_of_their_mean_size": 9.9}, "LDA against r²SCAN+rVV10": {"on_each_member's_sign": {"agree": 7, "disagree": 0}, "on_each_pair's_order": {"agree": 21, "disagree": 0}, "mean_difference": 0.193, "mean_absolute_difference_as_percent_of_the_mean_size": 6.9, "mean_absolute_difference_in_changes_between_members_as_percent_of_their_mean_size": 1.4}}}, {"quantity": "the wurtzite phase's thickness coupling kt², in %", "methods_and_checks": ["DFT, for one domain at 0 K, from structures that the learned potential PET-MAD proposed. Each functional has its own relaxations. This quantity wasn't checked against measurements in GaN."], "members": [{"member": "-3%", "r²SCAN+rVV10": 0.7, "r²SCAN": 0.5, "PBEsol": 0.7, "LDA": 0.8}, {"member": "-2%", "r²SCAN+rVV10": 1.1, "r²SCAN": 0.9, "PBEsol": 1.1, "LDA": 1.3}, {"member": "-1%", "r²SCAN+rVV10": 1.6, "r²SCAN": 1.4, "PBEsol": 1.6, "LDA": 1.9}, {"member": "0%", "r²SCAN+rVV10": 2.2, "r²SCAN": 1.9, "PBEsol": 2.3, "LDA": 2.5}, {"member": "1%", "r²SCAN+rVV10": 2.9, "r²SCAN": 2.6, "PBEsol": 3.0, "LDA": 3.2}, {"member": "2%", "r²SCAN+rVV10": 3.7, "r²SCAN": 3.4, "PBEsol": 3.8, "LDA": 4.1}, {"member": "3%", "r²SCAN+rVV10": 4.7, "r²SCAN": 4.3, "PBEsol": 4.8, "LDA": 5.0}], "agreement": {"margin": 0.15, "all methods": {"on_each_member's_sign": {"agree": 7, "disagree": 0}, "on_each_pair's_order": {"agree": 21, "disagree": 0}}, "r²SCAN against r²SCAN+rVV10": {"on_each_member's_sign": {"agree": 7, "disagree": 0}, "on_each_pair's_order": {"agree": 21, "disagree": 0}, "mean_difference": -0.271, "mean_absolute_difference_as_percent_of_the_mean_size": 11.2, "mean_absolute_difference_in_changes_between_members_as_percent_of_their_mean_size": 4.9}, "PBEsol against r²SCAN+rVV10": {"on_each_member's_sign": {"agree": 7, "disagree": 0}, "on_each_pair's_order": {"agree": 21, "disagree": 0}, "mean_difference": 0.0571, "mean_absolute_difference_as_percent_of_the_mean_size": 2.4, "mean_absolute_difference_in_changes_between_members_as_percent_of_their_mean_size": 3.2}, "LDA against r²SCAN+rVV10": {"on_each_member's_sign": {"agree": 7, "disagree": 0}, "on_each_pair's_order": {"agree": 21, "disagree": 0}, "mean_difference": 0.271, "mean_absolute_difference_as_percent_of_the_mean_size": 11.2, "mean_absolute_difference_in_changes_between_members_as_percent_of_their_mean_size": 5.9}}}, {"quantity": "the wurtzite phase's C33, in GPa", "methods_and_checks": ["DFT, for one domain at 0 K, from structures that the learned potential PET-MAD proposed. Each functional has its own relaxations. Against measurements, the stiffness of stress-free cells in r²SCAN+rVV10 had errors of −2 to +5% (5 values) in GaN."], "members": [{"member": "-3%", "r²SCAN+rVV10": 381.0, "r²SCAN": 375.0, "PBEsol": 359.0, "LDA": 384.0}, {"member": "-2%", "r²SCAN+rVV10": 365.0, "r²SCAN": 360.0, "PBEsol": 343.0, "LDA": 367.0}, {"member": "-1%", "r²SCAN+rVV10": 351.0, "r²SCAN": 346.0, "PBEsol": 329.0, "LDA": 353.0}, {"member": "0%", "r²SCAN+rVV10": 337.0, "r²SCAN": 333.0, "PBEsol": 316.0, "LDA": 339.0}, {"member": "1%", "r²SCAN+rVV10": 324.0, "r²SCAN": 320.0, "PBEsol": 303.0, "LDA": 325.0}, {"member": "2%", "r²SCAN+rVV10": 311.0, "r²SCAN": 307.0, "PBEsol": 291.0, "LDA": 312.0}, {"member": "3%", "r²SCAN+rVV10": 297.0, "r²SCAN": 294.0, "PBEsol": 279.0, "LDA": 299.0}], "agreement": {"margin": 1.5, "all methods": {"on_each_member's_sign": {"agree": 7, "disagree": 0}, "on_each_pair's_order": {"agree": 21, "disagree": 0}}, "r²SCAN against r²SCAN+rVV10": {"on_each_member's_sign": {"agree": 7, "disagree": 0}, "on_each_pair's_order": {"agree": 21, "disagree": 0}, "mean_difference": -4.43, "mean_absolute_difference_as_percent_of_the_mean_size": 1.3, "mean_absolute_difference_in_changes_between_members_as_percent_of_their_mean_size": 3.1}, "PBEsol against r²SCAN+rVV10": {"on_each_member's_sign": {"agree": 7, "disagree": 0}, "on_each_pair's_order": {"agree": 21, "disagree": 0}, "mean_difference": -20.9, "mean_absolute_difference_as_percent_of_the_mean_size": 6.2, "mean_absolute_difference_in_changes_between_members_as_percent_of_their_mean_size": 4.4}, "LDA against r²SCAN+rVV10": {"on_each_member's_sign": {"agree": 7, "disagree": 0}, "on_each_pair's_order": {"agree": 21, "disagree": 0}, "mean_difference": 1.86, "mean_absolute_difference_as_percent_of_the_mean_size": 0.5, "mean_absolute_difference_in_changes_between_members_as_percent_of_their_mean_size": 2.1}}}]}